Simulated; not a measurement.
{"formula": "Cs3ZnBr5", "space_group": "I4/mcm", "property": "band gap under pressure", "method": {"name": "r²SCAN+rVV10, from cells of slightly less and more volume with the shape and atoms relaxed, at 0 K", "program": "dft", "known_error": "In our tests of r²SCAN on nine mostly stiff crystals without moments, the gap's dE/d ln V was on average 1.0 eV from the measured one and its dE/dP 7 meV per GPa, though a soft crystal's error per GPa can be many times that."}, "notes": ["The remaining notes are on the crystal's structure and ground state.", "The gap of a halide in r²SCAN+rVV10 is typically 25 to 35% too narrow, by our tests."], "values": {"gap_slope_with_pressure_meV_per_GPa": 112, "gap_slope_with_log_volume_eV": -1.61, "least_direct_gap_slope_with_log_volume_eV": -1.5, "hydrostatic_bulk_modulus_GPa": 14.4}, "structure": {"cell": {"a": 9.485, "c": 15.068}, "sites": [["Cs", "4a", 0, 0, 0.25], ["Cs", "8h", 0.1578, 0.6578, 0], ["Zn", "4b", 0, 0.5, 0.25], ["Br", "4c", 0, 0, 0], ["Br", "16l", 0.145, 0.645, 0.3435]], "relaxed_in": "r²SCAN+rVV10", "starting_structure": "a calculated one from the Materials Project"}, "ground_state": {"method": "r²SCAN+rVV10", "program": "dft", "energy_above_hull_meV_per_atom": 0, "band_gap_eV": 4.38, "magnetic_order": "none"}, "notes_on_the_results": {"notes": ["With 2% less and more volume (steps of 0.02 in ln V), and the shape and atoms relaxed, the pressure changes by +0.30 and −0.27 GPa, which is a bulk modulus of 14.4 GPa. Each 1% of volume changes a by 0.40% and c by 0.20%.", "The r²SCAN+rVV10 gap changes by +33 meV when squeezed and by −32 meV when stretched, so dE/d ln V is −1.61 eV and dE/dP is 111.9 meV per GPa.", "The least direct gap changes by +30 meV when squeezed and by −30 meV when stretched, so its dE/d ln V is −1.50 eV and its dE/dP is 104.3 meV per GPa."]}, "run_times": {"this_property": ["r²SCAN+rVV10 relaxation in a fixed cell, 5 runs (18 atoms, 75 k-points): from 10 s (1 step) to 18 s (3 steps) on 16 vCPUs, summing to 71 s.", "r²SCAN+rVV10 single point with band energies, 3 runs (18 atoms, 16 k-points, bands at 25 k-points): 8 to 14 s each on 16 vCPUs (AMD EPYC), summing to 34 s.", "Together these used 28 vCPU-minutes."]}}